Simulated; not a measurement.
{"formula": "ReI3", "space_group": "P2_1/m", "property": "orbital make-up of the electronic states", "method": {"name": "r²SCAN+rVV10, with Löwdin's projections of the states", "program": "our DFT code", "known_error": "In our tests on 61 crystals, our DFT code and VASP agreed within 0.05 eV on a centre and 1 point on a share nine times in ten, but another choice of orbitals often changes a share by 10 to 60% of itself, and typically moves a centre by 0.1 eV, or by 0.3 for an early metal's d and 0.7 for a metal's p."}, "notes": ["Our DFT code projects the states on free atoms' orbitals, made orthogonal by Löwdin's method, and our own script averages over energy, so counts and shares are approximate.", "A shell's centre is the mean energy of the middle 80% of its filled states, over all its element's atoms, and its marks are the means around their 10% and 90% points. Its count includes its share of the bonds, so a formally empty shell has one too.", "Energies are from the valence-band top, and states are counted down to −12 eV, or −17 for I 5p. A shell may have gaps between its marks, so its centre is a mean and needn't be a level. Weight in a distant band can pull a mark far out, and the centre too.", "The shares of the highest filled and the lowest empty state are means over any states that are degenerate with them. Those within 0.3 eV can differ, since a flatter band nearby can outweigh that state.", "The rest of the states lies in shells that aren't named, such as most elements' outer s, or in no orbital, as between the atoms. Most metals' empty p shells aren't projected on, so their neighbours' counts and shares take in part of that weight.", "These states are calculated without spin–orbit coupling, which would split I 5p and Re 5d."], "caution": "The crystal's structure or ground state is in some doubt; see the notes after the results.", "structure": {"cell": {"a": 8.826, "b": 11.366, "c": 9.31, "beta": 109.68}, "sites": [["Re", "2e", 0.1743, 0.25, 0.364], ["Re", "4f", 0.1697, 0.1411, 0.1385], ["I", "2e", 0.1546, 0.25, 0.8694], ["I", "2e", 0.4613, 0.25, 0.5634], ["I", "2e", 0.8909, 0.25, 0.3932], ["I", "4f", 0.1535, 0.5907, 0.9832], ["I", "4f", 0.1719, 0.0082, 0.3868], ["I", "4f", 0.4758, 0.0899, 0.1947]], "relaxed_in": "r²SCAN+rVV10", "starting_structure": "a calculated one from the Materials Project"}, "values": {"filled_shells": {"Re 5d": {"electrons_per_atom": 5.6, "centre_eV": -3.06, "lower_mark_eV": -4.8, "upper_mark_eV": -0.7}, "I 5p": {"electrons_per_atom": 5.1, "centre_eV": -2.29, "lower_mark_eV": -4.6, "upper_mark_eV": -0.5}}, "shares_within_0.3_eV_of_the_valence_band_top_percent": {"I 5p": 71, "Re 5d": 27, "the rest": 1}, "shares_within_0.3_eV_of_the_conduction_band_bottom_percent": {"Re 5d": 70, "I 5p": 28, "the rest": 2}, "shares_of_the_highest_filled_state_percent": {"I 5p": 65, "Re 5d": 34, "the rest": 1}, "shares_of_the_lowest_empty_state_percent": {"Re 5d": 74, "I 5p": 24, "the rest": 2}}, "ground_state": {"method": "r²SCAN+rVV10", "program": "our DFT code", "energy_above_hull_meV_per_atom": 0, "magnetic_order": "none"}, "notes_on_the_results": {"notes": ["The remaining notes are on the crystal's structure and ground state.", "At its size, the gap in r²SCAN+rVV10 is typically 20 to 40% too narrow, by our tests, and can be under half the real one."]}, "run_times": {"this_property": ["Our DFT code, r²SCAN+rVV10 single point with density of states (24 atoms, 48 k-points, 245-point k-mesh for the density of states): 2.4 min on 16 vCPUs (AMD EPYC)."]}}